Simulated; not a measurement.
{"formula": "Sr2CoTeO6", "space_group": "P-1", "property": "band gap", "method": {"name": "HSE06, without phonons or spin–orbit coupling, but for the values that name the coupling", "program": "dft", "known_error": "In our tests on 44 magnetic insulators of 3d metals, HSE06 missed the measured gap, mostly an edge of absorption, by 0.7 eV on average, and was usually too wide."}, "notes": ["Whether the gap is direct is judged in the zone of the magnetic cell, which is twice as large as the crystal's primitive cell and folds its bands.", "Excitations within a partly filled d shell can absorb light far below this gap.", "That is with the moments along c, and is only an estimate, since a magnet's band edges may be other states in the two methods.", "The remaining notes are on the crystal's structure and ground state.", "r²SCAN+U can choose the wrong magnetic order, or give one to a crystal that really has none.", "With a U, an order of the d orbitals can distort a crystal far more than it really does."], "structure": {"cell": {"a": 5.603, "b": 5.613, "c": 5.614, "alpha": 60.35, "beta": 60.73, "gamma": 60.29}, "sites": [["Sr", "2i", 0.2481, 0.2507, 0.2528], ["Co", "1a", 0, 0, 0], ["Te", "1h", 0.5, 0.5, 0.5], ["O", "2i", 0.2196, 0.3017, 0.7203], ["O", "2i", 0.2454, 0.7829, 0.6956], ["O", "2i", 0.3176, 0.7368, 0.2037]], "relaxed_in": "r²SCAN+U (U = 2.3 eV on Co)", "starting_structure": "a calculated one from the Alexandria database"}, "values": {"band_gap_eV": 3.23, "gap_type": "indirect", "least_direct_gap_eV": 3.3, "band_gap_with_spin_orbit_eV": 3.23, "sizes_of_the_largest_moments_within_atomic_spheres_μB": {"Co": 2.63}}, "measured": ["Measured on Sr2CoTeO6 (P21/c): ordered moment 2.15 μB (for Co, at 2.9 K, by neutron diffraction, on a powder).", "Measured on Sr2CoTeO6 (P21/c): ordered moment 2.15 μB (for Co, 2.9 K, neutron powder diffraction).", "Measured on Sr2CoTeO6 (P21/c): ordered moment 2.25 μB (for Co, 4 K, neutron powder diffraction)."], "ground_state": {"method": "r²SCAN+U", "program": "dft", "energy_above_hull_meV_per_atom": 0, "band_gap_eV": 2.44, "band_gap_with_spin_orbit_eV": 2.45, "magnetic_order": "antiferromagnetic"}, "notes_on_the_results": {"notes": ["Spin–orbit coupling doesn't change the gap in r²SCAN+U on this structure, and so is taken not to change HSE06's.", "The remaining notes are on the crystal's structure and ground state.", "The crystal's relaxation began in space group C2/m with 10 atoms in the primitive cell, and didn't keep that symmetry."]}, "run_times": {"this_property": ["HSE06 single point with band energies (20 atoms, 36 k-points, bands at 6 k-points, spin-polarised): 83 s on 16 vCPUs (AMD EPYC)."]}}